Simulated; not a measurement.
{"formula": "Sr2Mg6Ge3", "space_group": "P-62m", "property": "electric field gradients and quadrupole couplings", "method": {"name": "r²SCAN", "program": "dft", "known_error": "In our tests on 74 crystals, 83 quadrupole couplings of various elements lay typically 10% from the measured ones, and within 25% four times in five, though small ones can be far off."}, "notes": ["The gradients are for atoms at rest. Vzz is the tensor's principal value of largest size. A coupling is the size of eQVzz/h, for the isotope's tabulated quadrupole moment Q (Stone, IAEA, INDC(NDS)-0833, 2021). A site's number counts its element's sites in the structure's order."], "caution": "Some of these results are doubtful; see the notes after them.", "structure": {"cell": {"a": 8.333, "c": 4.543}, "sites": [["Sr", "2c", "1/3", "2/3", 0], ["Mg", "3f", 0.2052, 0, 0], ["Mg", "3g", 0.7031, 0, 0.5], ["Ge", "3g", 0.3727, 0, 0.5]], "relaxed_in": "r²SCAN", "starting_structure": "a calculated one from the Alexandria database"}, "values": {"sites": {"Sr": {"Vzz_1e21_V_per_m2": -1.14, "asymmetry": 0.0, "isotope": "87Sr", "quadrupole_coupling_size_MHz": 8.42, "highest_NQR_line_MHz": 1.4}, "Mg1": {"Vzz_1e21_V_per_m2": 0.99, "asymmetry": 0.4, "Vzz_axis": "at right angles to c", "isotope": "25Mg", "quadrupole_coupling_size_MHz": 4.75, "highest_NQR_line_MHz": 1.38}, "Mg2": {"Vzz_1e21_V_per_m2": -0.97, "asymmetry": 0.57, "Vzz_axis": "at right angles to c", "isotope": "25Mg", "quadrupole_coupling_size_MHz": 4.66, "highest_NQR_line_MHz": 1.33}, "Ge": {"Vzz_1e21_V_per_m2": -4.38, "asymmetry": 0.72, "isotope": "73Ge", "quadrupole_coupling_size_MHz": 20.8, "highest_NQR_line_MHz": 3.31}}}, "ground_state": {"method": "r²SCAN", "program": "dft", "energy_above_hull_meV_per_atom": 61, "magnetic_order": "none"}, "notes_on_the_results": {"notes": ["At Sr and Ge, a coarser mesh of k-points may change the gradient by up to a quarter, or by 0.04 × 10²¹ V/m² where it is small."]}, "run_times": {"this_property": ["r²SCAN single point with electric field gradients (11 atoms, 896 k-points): 15 s on 16 vCPUs (AMD EPYC).", "r²SCAN single point with electric field gradients (11 atoms, 396 k-points): 27 s on 4 vCPUs (AMD EPYC).", "Together these used 5.8 vCPU-minutes."]}}